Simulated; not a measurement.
{"formula": "Mg2Co3Ga4", "space_group": "Fmmm", "property": "electric field gradients and quadrupole couplings", "method": {"name": "r²SCAN", "program": "dft", "known_error": "In our tests on 74 crystals, none a known magnet or with a U, 83 quadrupole couplings lay typically 10% from the measured ones, but small ones can be far off, and in four salts with nearly degenerate d orbitals Fe's Mössbauer splittings were mostly 1.6 to 3 times too large."}, "notes": ["The gradients are for atoms at rest. Vzz is the tensor's principal value of largest size. A coupling is the size of eQVzz/h, for the isotope's tabulated quadrupole moment Q (Stone, IAEA, INDC(NDS)-0833, 2021). A site's number counts its element's sites in the structure's order.", "The gradients are those of the magnetic state, whose order, uneven filling of the orbitals or slight distortion can give a site a gradient or an asymmetry that the structure's symmetry forbids. Where it makes a site's atoms differ, the largest is given. An NQR line leaves out the hyperfine field of that order, which would split it.", "The remaining notes are on the crystal's structure and ground state.", "r²SCAN puts the magnetic metals Cr, Fe and Co too low in energy beside many of their compounds, so one that has been made can seem unstable, most of all where that element is among its competing phases.", "r²SCAN can give a metal moments that are too large, or that the real one lacks, and can choose the wrong order."], "caution": "Some of these results are doubtful; see the notes after them.", "structure": {"cell": {"a": 5.09, "b": 8.416, "c": 12.391}, "sites": [["Mg", "8i", 0, 0, 0.3847], ["Co", "4a", 0, 0, 0], ["Co", "8e", 0.25, 0.25, 0], ["Ga", "16m", 0, 0.1634, 0.1671]], "relaxed_in": "r²SCAN", "starting_structure": "a calculated one from the Alexandria database"}, "values": {"sites": {"Mg": {"Vzz_1e21_V_per_m2": 0.36, "asymmetry": 0.75, "isotope": "25Mg", "quadrupole_coupling_size_MHz": 1.72, "highest_NQR_line_MHz": 0.475}, "Co1": {"Vzz_1e21_V_per_m2": 2.23, "asymmetry": 0.85, "isotope": "59Co", "quadrupole_coupling_size_MHz": 22.7, "highest_NQR_line_MHz": 4.48}, "Co2": {"Vzz_1e21_V_per_m2": 2.3, "asymmetry": 0.17, "isotope": "59Co", "quadrupole_coupling_size_MHz": 23.4, "highest_NQR_line_MHz": 4.99}, "Ga": {"Vzz_1e21_V_per_m2": -8.83, "asymmetry": 0.62, "Vzz_axis": "at 26° to its shortest bond (to Co)", "isotope": "69Ga", "quadrupole_coupling_size_MHz": 36.5, "highest_NQR_line_MHz": 19.4}}}, "ground_state": {"method": "r²SCAN", "program": "dft", "energy_above_hull_meV_per_atom": 67, "magnetic_order": "antiferromagnetic"}, "notes_on_the_results": {"notes": ["By Löwdin's projections, Ga's p orbital along the axis of Vzz holds 0.95 electrons, and the two across it 0.81 each on average. These counts move charge from anions to cations, so they compare only between sites with like neighbours, and to about 0.03 electron. In our tests an imbalance of under 0.2 electron followed the gradient poorly.", "At Mg, Co1 and Co2, a coarser mesh of k-points may change the gradient by up to a quarter, or by 0.04 × 10²¹ V/m² where it is small.", "Where the asymmetry is near 1, Vzz's sign and axis say little.", "The remaining notes are on the crystal's structure and ground state.", "Against the structure on which the magnetic orders were first compared, the lowest one's relaxation strains the crystal by up to 1.8% and shifts atoms by up to 0.07 Å."]}, "run_times": {"this_property": ["r²SCAN single point with electric field gradients, 2 runs (18 atoms, spin-polarised): 61 s (384 k-points) and 69 s (720 k-points) on 16 vCPUs (Intel Xeon).", "r²SCAN single point (18 atoms, 336 k-points, spin-polarised): 38 s on 16 vCPUs (AMD EPYC).", "Together these used 45 vCPU-minutes."]}}